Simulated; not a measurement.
{"formula": "Pt9InSb2", "space_group": "P4/mmm", "property": "relaxed structure and formation energy", "method": {"name": "r²SCAN", "program": "our DFT code", "known_error": "On alloys and other crystals with few anions or none in our tests, it missed measured formation enthalpies by 0.05 eV per atom and volumes by 1.5% on average. Its competing phases and elements may have used any of our builds. Put on one zero, their energies agreed within 0.13 meV per atom in nine of ten, but about one magnetic run in fifty ended in another state."}, "notes": ["A learned potential took the relaxation's first steps, and DFT finished it. No distortion of lower symmetry was looked for, except any that an order of spins or orbitals brings, so the crystal may be unstable against one.", "The values with spin–orbit coupling rest on a further run, with no atom moved. All the others leave it out. In our tests on six compounds, our DFT code and VASP differed by 0.01 eV per atom on average in the coupling's effect on the formation energy.", "The hull is built from a list of measured and predicted phases of these elements, in the same method. Most of those were relaxed by a learned potential and then loosely by DFT, which in a few left the potential's cell as it was.", "In our tests the cohesive energies of 22 transition metals missed by 0.4 eV per atom on average, and a compound carries its elements' errors in proportion.", "The states at the Fermi level are averaged over about 0.1 eV.", "A label such as Pt1 counts that element's sites, in the structure's order.", "The formation energy is relative to fcc Pt, tetragonal In and rhombohedral Sb.", "Our list of phases has no other structure of this formula, so none was compared."], "values": {"formation_energy_eV_per_atom": -0.257, "energy_above_hull_meV_per_atom": 73, "cohesive_energy_eV_per_atom": 5.14, "band_gap_eV": 0.0, "states_at_fermi_level_per_eV_per_atom": 0.34, "unenhanced_sommerfeld_coefficient_mJ_per_K2_per_mol_of_atoms": 0.8, "density_g_per_cm3": 17.77, "volume_Å3_per_atom": 16.46, "magnetic_order": "none", "formation_energy_with_spin_orbit_eV_per_atom": -0.22, "band_gap_with_spin_orbit_eV": 0.0, "states_at_fermi_level_with_spin_orbit_per_eV_per_atom": 0.35, "dimensions_of_bonding": 3, "is_polar": false, "nearest_neighbours_Å": {"Pt–Sb": 2.8, "Pt–Pt": 2.83, "Pt–In": 2.86}, "neighbours": {"Pt1": "4 In at 2.86 Å and 8 Pt at 2.86 Å [cuboctahedron]", "Pt2": "8 Pt (4 at 2.83 and 4 at 2.86 Å) and 4 Sb at 2.91 Å [cuboctahedron]", "Pt3": "8 Pt (4 at 2.83 and 4 at 2.88 Å) and 4 Sb at 2.86 Å [cuboctahedron]", "Pt4": "2 Sb at 2.80 Å, 8 Pt (6 at 2.86 and 2 at 2.88 Å) and 2 In at 2.86 Å [cuboctahedron]", "In": "12 Pt at 2.86 Å [cuboctahedron]", "Sb": "12 Pt (4 at 2.80, 4 at 2.86 and 4 at 2.91 Å) [cuboctahedron]"}, "shortest_distances_of_other_pairs_Å": {"In–Sb": 3.96}, "lowest_mixture_of_other_formulas": [{"formula": "Pt5InSb", "space_group": "P4/mmm", "share_of_atoms": 0.583, "formation_energy_eV_per_atom": -0.416, "structure_is_by_analogy": true}, {"formula": "Pt5Sb2", "space_group": "Cmcm", "share_of_atoms": 0.292, "formation_energy_eV_per_atom": -0.302, "structure_is_by_analogy": true}, {"formula": "Pt", "share_of_atoms": 0.125}], "energy_above_that_mixture_meV_per_atom": 73}, "structure": {"cell": {"a": 4.041, "c": 12.102}, "sites": [["Pt", "1a", 0, 0, 0], ["Pt", "2e", 0, 0.5, 0.5], ["Pt", "2g", 0, 0, 0.3365], ["Pt", "4i", 0, 0.5, 0.1671], ["In", "1c", 0.5, 0.5, 0], ["Sb", "2h", 0.5, 0.5, 0.3271]], "relaxed_in": "r²SCAN", "before_relaxation": {"source": "a calculated one from the Alexandria database", "space_group": "P4/mmm", "cell": {"a": 4.079, "c": 12.178}, "sites": [["Pt", "1a", 0, 0, 0], ["Pt", "2e", 0, 0.5, 0.5], ["Pt", "2g", 0, 0, 0.3358], ["Pt", "4i", 0, 0.5, 0.1667], ["In", "1c", 0.5, 0.5, 0], ["Sb", "2h", 0.5, 0.5, 0.3276]]}}, "notes_on_the_results": {"notes": ["No lower state came from starting with parallel spins."]}, "run_times": {"relaxation_and_ground_state": ["The learned potential PET-MAD, first guess at the structure, which DFT may not use (12 atoms): 17 s on 4 vCPUs (AMD EPYC).", "Our DFT code, r²SCAN single point, 5 runs (12 atoms): from 14 s (144 k-points, light settings) to 31 s (432 k-points) on 4 vCPUs (Intel Xeon), summing to 1.8 min.", "Our DFT code, r²SCAN relaxation (12 atoms, 243 k-points, 5 steps): 9 s on 16 vCPUs (Intel Xeon).", "Our DFT code, r²SCAN single point with band energies (12 atoms, 256 k-points, bands at 115 k-points): 7 s on 16 vCPUs (AMD EPYC).", "Our DFT code, r²SCAN single point with density of states (12 atoms, 147 k-points, 1,176-point k-mesh for the density of states): 31 s on 16 vCPUs (Intel Xeon).", "Our DFT code, r²SCAN+SOC single point with density of states (12 atoms, 147 k-points, 1,176-point k-mesh for the density of states): 45 s on 16 vCPUs (Intel Xeon).", "Together these used 33 vCPU-minutes."]}}